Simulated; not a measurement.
{"formula": "ZrO2", "space_group": "P4_2/nmc", "property": "point defect", "of": {"defect": "interstitial As"}, "method": {"name": "HSE06 supercell at one k-point, with the atoms relaxed from where r²SCAN left them after a search in PBEsol, and corrected for its size", "program": "VASP 6.6.1, with our DFT code for the band gap and the permittivities, and pydefect 0.10.1 for the correction", "known_error": "This sort of defect wasn't checked systematically, but donors' levels deeper than 0.1 eV were 0.3 eV from measured ones on average, and anion vacancies' 0.5 eV; those tests had no relaxation in the hybrid. This method failed a later check on impurities of many sorts, though it would have passed without the cases in Ge. It missed 11 of 52 measured levels, and we allowed at most a fifth. With each missed one put at a band edge, it was off by 17% of the gap on average, and a guess of mid-gap by 24%. That leaves out 54 more, which it hadn't settled or hadn't been run for. Of the 33 in hosts other than Ge it missed 2, and was off by 9%, against that guess's 24%."}, "notes": ["Charges from +5 to −3 were calculated, in a supercell of 60 atoms whose images lie 9.6 Å apart. There, at one mean-value k-point, away from Γ, VASP relaxed 30 defect structures with PBEsol, and then, with r²SCAN, the best at each charge that the defect held. A relaxation stops, often at its first step in the second functional, once it is predicted to gain under 4 meV more in the first or 8 meV in the second, and that gain is counted. One that runs out of steps may have up to 50 meV left. The size correction (after Kumagai and Oba) uses a static permittivity of 18 to 75 by axis.", "Each charge's spin was chosen at a k-point that splits degenerate levels, and in PBEsol unless another came close there, so a higher one may be the true one. Only its likeliest places were calculated, so a lower one may have been missed. Only the nearest neighbours are listed, so longer bonds may be left out.", "The remaining notes are on the crystal's structure and ground state.", "The gap in r²SCAN is typically 20 to 30% too narrow, by our tests."], "structure": {"origin_choice": 2, "cell": {"a": 3.601, "c": 5.228}, "sites": [["Zr", "2a", 0.75, 0.25, 0.75], ["O", "4d", 0.25, 0.25, 0.0532]], "relaxed_in": "r²SCAN", "starting_structure": "a calculated one from the Materials Project"}, "values": {"stable_charges": null, "transition_levels": null}, "ground_state": {"method": "r²SCAN", "program": "our DFT code", "energy_above_hull_meV_per_atom": 27, "magnetic_order": "none"}, "notes_on_the_results": {"notes": ["The defect's levels aren't settled, since at a charge of −1 and −3 the whole cell rearranged. Started from the same rearrangement, the perfect supercell gains nothing that matters in PBEsol, so the rearrangement is the defect's own, and reaches too far for this cell. The study goes on without counting those runs of the defect, so none of the numbers below is settled.", "VASP then relaxed the perfect cell and eleven of the defect's structures in HSE06, on the same lattice. The perfect cell's atoms hardly moved. The valence-band top is the perfect cell's highest level, moved by r²SCAN's step from its k-point to the true top. The gap of 5.72 eV is HSE06's by our DFT code on r²SCAN's structure, plus the 0.01 eV by which relaxing widened it at the cell's k-point.", "As the Fermi level rises through the gap, the defect's charge goes from +5 to +3, then +1, then −1, then −2, then −3. (+5/+3) lies 2.84 eV above the valence-band top and 2.87 eV below the conduction-band bottom. It takes more than one electron at once (negative U), and there the charge +4 lies 0.86 eV higher. (+3/+1) lies 3.93 eV above the valence-band top and 1.78 eV below the conduction-band bottom. It takes more than one electron at once (negative U), and there the charge +2 lies 0.81 eV higher. (+1/−1) lies 3.99 eV above the valence-band top and 1.73 eV below the conduction-band bottom. It takes more than one electron at once (negative U), and there the charge 0 lies 0.29 eV higher. (−1/−2) lies 4.01 eV above the valence-band top and 1.71 eV below the conduction-band bottom. (−2/−3) lies 4.50 eV above the valence-band top and 1.22 eV below the conduction-band bottom.", "Counting from the valence-band top, the study from r²SCAN's energies, in HSE06's gap of 5.71 eV on r²SCAN's structure, has (+5/+3) at 2.85 eV; (+3/+1) at 3.85 eV; (+1/−2) at 3.95 eV; (−2/−3) at 4.50 eV.", "At a charge of −3, it has 6 Zr at 2.59 to 2.77 Å and 8 O at 2.59 to 2.70 Å, and 4 O atoms have moved 0.7 to 0.8 Å away from it. At a charge of −2, with one unpaired electron and 69% of the atoms' spin on one As, one O and two Zr, it has 7 O at 2.32 to 2.77 Å and 5 Zr at 2.52 to 2.76 Å, and 2 O atoms have moved 1.0 to 1.2 Å away from it. At a charge of −1, it has 1 O at 1.87 Å, and one O atom has moved 1.4 Å away from it. At a charge of +1, it has 4 O at 1.91 to 2.27 Å, and one O atom has moved 0.8 Å off its site. At a charge of +3, it has 4 O at 1.77 to 1.94 Å, and one Zr atom has moved 1.6 Å away from it.", "The defect's own relaxation in HSE06 gained 0.01 eV at +5, 0.02 eV at +4, 0.02 eV at +3, 0.04 eV at +2, 0.02 eV at +1, 0.03 eV at 0, 0.03 eV at −1, 0.03 eV at −2 and 0.02 eV at −3.", "At a charge of −1 the defect can capture a hole from the valence-band top, which frees 3.70 eV. Its luminescence isn't settled, since its levels aren't, so these numbers are only for information. The atoms then rearrange, by 31.7 amu^½ Å in mass-weighted distance, and give 1.68 eV to phonons, so the emission peaks at 2.02 eV. Of that relaxation, 0.39 eV is the correction for the cell's size, mostly for the ions' polarisation beyond it. The motion and its forces are only those within the cell. An atom moves by 1.5 Å or more, so that distance is too long if a like site lies nearer. By the forces that set off that motion, the phonons' mean energy is 38 meV, and so the Huang–Rhys factor is 44. That makes the band 0.60 eV wide at half its height in the cold, and 0.75 eV at 300 K. The two states' parabolas cross 0.61 eV up, which is the classical barrier to capture without light. Any error in HSE06's gap passes into these energies. This capture is at the level (0/−1), 3.70 eV above the valence-band top and 2.02 eV below the conduction-band bottom. That isn't among the levels above, since the state at a charge of 0 misses being stable by 0.29 eV where it comes nearest. In that state, with one unpaired electron and 36% of the atoms' spin on one As, it has 2 O at 1.92 to 2.21 Å, and 2 O atoms have moved 0.9 Å away from it.", "At a charge of −1 and −3 at least one starting structure didn't settle, or rearranged the whole cell, and is left out. At a charge of +5 the correction for the cell's size is 2.5 eV. It takes the charge as a point, and hasn't been tested here at so high a charge, so what rests on that state is less sure than usual.", "These further numbers aren't settled. States at a charge of −1 and −3 aren't counted, since the whole cell rearranged before the hybrid's own relaxation. If they are counted, then by HSE06's own states, at +5, +4, +3, +2, +1, 0, −1, −2 and −3, (+3/−1) lies 2.02 eV below the conduction-band bottom, and (−1/−3) lies 1.44 eV below the conduction-band bottom.", "No functional gave this defect settled charges or levels, so there are none to compare. The defect wasn't calculated in DD-RSH-CAM.", "Across a series of dopants between the atoms in this crystal, r²SCAN, HSE06 and DD-RSH-CAM mostly agree on the trend of the levels that all three give as values. Among 11 dopants, 33 pairs of those levels have the same charges and lie at least 5% of the gap apart in some functional, and all three put 28 of these pairs in the same order. That leaves out any level that one of them doesn't settle, on which they may agree less. On whether a dopant can turn positive, negative, both or neither anywhere in the gap, they agree for 10 of the 11 whose stable charges all three give.", "The remaining notes are on the crystal's structure and ground state.", "The crystal lies 27 meV per atom above another structure of this formula, a measured one (COD 2300296) in space group P2_1/c."]}, "run_times": {"this_property": ["Our DFT code, r²SCAN single point (6 atoms, 150 k-points): 6 s on 4 vCPUs (Intel Xeon).", "Our DFT code, HSE06 single point with band energies (6 atoms, 72 k-points, bands at 4 k-points): 11 s on 16 vCPUs (AMD EPYC).", "Our DFT code, r²SCAN single point with band energies (6 atoms, 256 k-points, bands at 4 k-points): 9 s on 4 vCPUs (Intel Xeon).", "Our DFT code, r²SCAN DFPT Γ-point phonons, permittivity and Born charges with their ground state (6 atoms, 150 k-points, further k-points of its own for the field's response): 19 s on 4 vCPUs (AMD EPYC).", "pydefect, finite-size charge corrections, 51 runs: 1 to 4 s each on 4 vCPUs (AMD EPYC), summing to 1.9 min.", "Its runs, timed or not, include those on the perfect crystal, and the semilocal search for the defect's structures."]}}